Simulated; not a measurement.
{"formula": "Ca4Pd3Sb8", "space_group": "P-4m2", "property": "Bader charges", "method": {"name": "r²SCAN+rVV10, with Bader's analysis of the density", "program": "our DFT code", "known_error": "In our tests on over 100 crystals, our DFT code's and VASP's mean charges of an element differed by 0.01 e in the median, and by about 0.3 e at most, in perchlorates, where our DFT code's match a calculation with all the electrons."}, "notes": ["Sites are numbered by element in the order of the structure's list, and are given only where an element's atoms differ by 0.05 e or more.", "A Bader charge is not an oxidation state: in a salt it's usually smaller, and in an alloy it also counts how the atoms share the space.", "Our own script averages the atoms' charges, and gives any maximum of the density on a bond between two like atoms of a non-metal or metalloid to those atoms.", "Electrons between the atoms, as in an electride, count as an atom's unless the density has a maximum there.", "The values leave out spin–orbit coupling."], "values": {"mean_charges_e": {"Ca": 1.39, "Pd": -0.69, "Sb": -0.44}, "charges_of_unlike_sites_e": {"Pd1": -0.61, "Pd2": -0.61, "Pd3": -0.87, "Sb1": -0.56, "Sb2": -0.56, "Sb3": -0.43, "Sb4": -0.2}, "mean_basin_volumes_Å3": {"Ca": 14.2, "Pd": 21.2, "Sb": 32.9}}, "structure": {"cell": {"a": 4.421, "c": 19.624}, "sites": [["Ca", "2g", 0, 0.5, 0.1258], ["Ca", "2g", 0, 0.5, 0.619], ["Pd", "1a", 0, 0, 0], ["Pd", "1b", 0.5, 0.5, 0], ["Pd", "1c", 0.5, 0.5, 0.5], ["Sb", "2e", 0, 0, 0.2514], ["Sb", "2f", 0.5, 0.5, 0.2528], ["Sb", "2g", 0, 0.5, 0.4334], ["Sb", "2g", 0, 0.5, 0.9241]], "relaxed_in": "r²SCAN+rVV10", "starting_structure": "a calculated one from the Alexandria database"}, "ground_state": {"method": "r²SCAN+rVV10", "program": "our DFT code", "energy_above_hull_meV_per_atom": 78, "magnetic_order": "none"}, "run_times": {"this_property": ["Our DFT code, r²SCAN+rVV10 single point with Bader charges (15 atoms, 256 k-points): 53 s on 16 vCPUs (Intel Xeon)."]}}